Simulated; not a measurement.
{"property": "capture of carriers at a defect's level", "host": "4H-SiC", "formula": "SiC", "space_group": "P6_3mc", "defect": "N on a site of C next to a vacancy of C", "symbol": "N_C–v_C", "level": "(+2/+1)", "lies_on": "the hexagonal site of C and the quasi-cubic site of C", "series": ["Capture at the levels of N_C–v_C in 4H-SiC", "Capture at the (+2/+1) level of N_C in 4H-SiC, alone and with a neighbouring defect", "Capture at the (+2/+1) level of v_C in 4H-SiC, alone and with a neighbouring defect"], "method": "Every value is calculated by DFT, and not measured, in our plane-wave PAW DFT code. Each is under its method's name: the screened hybrid HSE06; DD-r²SCAN, which is r²SCAN with a share of 1/ε∞ = 0.151 of unscreened exact exchange; the middle-range hybrid HISS; or plain r²SCAN, whose gap is too narrow. The cell has 160 sites, on r²SCAN's lattice, with a shifted 2×2×2 k-mesh and smooth cutoffs centred on 480 eV (HSE06 and HISS) and 510 eV (DD-r²SCAN and r²SCAN). Each charge's start came from a search of many sites, shapes and spins in r²SCAN and HSE06, on an earlier build. HSE06 relaxed those starts. To find two states that a downhill path joins, one charge's structure is then given the other charge and relaxed. Each method relaxed both states at those spins, and followed each along the line through the minima, with closed shells kept unpolarised. Lower electronic states were searched for at both minima's structures, and not at the other points. The points take a looser SCF tolerance than the default, which moved a test's energy by under 0.2 meV. Where the carrier leaves its orbital on the defect, the difference of the two curves is extended as a straight line. Levels have Kumagai and Oba's correction (Phys. Rev. B 89, 195205), and count from that method's own band edges. The ions beyond the cell are added, as a second vibration that a point charge displaces, to the relaxation energies, Huang–Rhys factors, light, barriers and cross-sections. Cross-sections follow Alkauskas, Yan and Van de Walle (Phys. Rev. B 90, 075202), on each method's anharmonic curves. All take HSE06's electron–phonon coupling with the bands within 26 meV of the edge, uncorrected for the cell's charge, and a point charge's Sommerfeld factor at HSE06's harmonic mean mass. That analysis is by our own code. There is no spin–orbit coupling, dispersion term, vibrational entropy or narrowing of the gap by vibrations.", "lab_check": {"result": "This kind missed most of the marks that were set before it was compared with measurements. Only its levels passed. The figures are HSE06's, mostly for Si, Ge and GaN, and no gate oxide or silicon nitride was checked.", "levels": "Passed in HSE06 and DD-r²SCAN, and missed in the other two. 55 of 57 were found, and missed by 0.13 eV on average (10% of the gap), and by up to 0.67. DD-r²SCAN's missed by 0.13, HISS's by 0.18 and r²SCAN's by 0.28. Differences within a host missed by 0.14 eV, which is 90% of their mean size, though those over 0.2 eV had the right sign in 93% of pairs. The only three in oxides (Ga₂O₃ and ZnO) were all about 0.4 eV too shallow (34 to 71% of their depth). HSE06's gaps of GaN and AlN are 8% too narrow, and the other hybrids' 5 to 16% too wide. Oxides' gaps may be further off.", "relaxation_energies": "Missed. 20 were too large by 0.17 eV on average (53% of the measured mean), as an offset and not a factor, and the other hybrids' were larger still. In GaN about 0.07 eV of that comes from how the measured ones are defined. Changes within a host were good to 28%, and those over 0.1 eV had the right sign in 96% of pairs. Ten phonon energies were 37% too low, largely as they leave out the ions beyond the cell.", "light": "Missed. All 16 energies were too low, by 0.45 eV on average (17%; DD-r²SCAN's missed by 12% and HISS's by 11%) and by up to 1.3 in ZnO, though changes over 0.2 eV within a host all had the right sign. Ten widths in GaN were within 11% on average, but their order was unreliable.", "cross_sections": "Missed badly. 30 of 44 got a value. The 16 that release under three times their relaxation energy were off by a median factor of 10, and by up to 10⁵. The other 14 were off by a median factor of about 6,000, and by up to 10¹⁰ or more, nearly all too low, as were all 7 at attractive centres.", "barriers": "Missed. The cross-sections' own had a value for only 11, which missed by 0.02 eV on average, or as much as their size. Of the 16 classical barriers on the curves, 8 were under 0.1 eV, and the rest were 0.12 to 2.3 eV. So a high barrier or a small cross-section here doesn't show that the real capture is slow."}, "known_error": "A random sample, of 69 levels of 25 defects, was repeated in HSE06 in a cell about twice as large, at one k-point. In gaps over 2 eV the levels moved by 0.3% of the gap on average, the relaxation energies by 1.5% of their mean and the barriers by 5% of theirs. In narrower gaps those were 1.3%, 7% and 27%, the last mostly in a few cases. Cross-sections typically moved under twofold, but at worst by over 10⁵ (in Ge). By the later, fuller set of those repeats, about one in nine distances between the minima, and one in seven Huang–Rhys factors, moved by 10% or more. Searching 26 crossings in all coordinates changed their barriers by about 20% of their mean, and lowered 5 by over 0.1 eV. In a small cell, VASP's HSE06 repeated 172 sums of the two relaxation energies to 0.3% of their mean in the wider gaps, and to 0.5% in the narrower. In one more it ended in another electronic state, and was 55% higher. A barrier that rests on an extended curve is rough. Searching 61 defects again, with three times the random moves, found a lower state at 7 of their 183 stable charges (4%).", "definitions": "Q is the mass-weighted distance along the straight line from the higher charge's minimum (x = 0) to the lower's (x = 1). A charge's relaxation energy is its energy at the other's structure above its own minimum. Its phonon energy is from the cell's curvature along Q about that minimum, and its Huang–Rhys factor counts the phonons in its relaxation. A barrier on the curves is the least classical energy at which the two states meet, with the carrier at its band's edge. Tunnelling or a crossing off the line can make a real activation energy far lower, and a repulsive centre's field adds to it. Marcus's is (released − λ)²/4λ, for the mean relaxation energy λ, where the two are within twofold. A capture is inverted if it releases more than the final charge's relaxation energy. Light's energies are vertical ones, between the level and that band's edge. They're given where they lie in the gap and both charges keep the carrier on the defect, and don't show that it glows. A width is at half height, for a Gaussian. It takes one vibration along the line for all those in the cell, and so is narrower than they would give wherever soft and stiff ones both take part. A cross-section is for direct capture by many phonons alone, into one final structure, and is the coefficient over √(3kT/m), with the density-of-states mass. It leaves out capture through excited or hydrogen-like states, other vibrations, Auger capture and light, so a real one can be far larger. The carrier is taken to be in its band, though many oxides trap holes by themselves. A host's atom between the sites, with an empty site beside it, has sometimes just swung aside by about 1 Å, with its bonds whole. A small v is a vacancy.", "notes_with_values_in_HSE06_unless_they_name_another_method": ["Some of these results are doubtful; see the notes after them."], "band_gap_eV": {"HSE06": 3.14, "DD-r²SCAN": 3.5, "HISS": 3.68, "r²SCAN": 2.61}, "level_above_valence_band_eV": {"HSE06": 1.27, "DD-r²SCAN": 1.51, "HISS": 1.65, "r²SCAN": 0.98}, "distance_between_the_minima_u½Å": {"HSE06": 3.15, "DD-r²SCAN": 3.12, "HISS": 2.92, "r²SCAN": 3.16}, "longest_move_of_an_atom_Å": {"HSE06": 0.29, "DD-r²SCAN": 0.29, "HISS": 0.27, "r²SCAN": 0.29}, "part_of_each_relaxation_energy_from_ions_beyond_the_cell_eV": 0.09, "states": [{"charge": 2, "net_spin_μB": 1, "structure_in_HSE06": "One N lies on a 4-fold site of C, with 4 Si at 1.87 to 1.90 Å. A 4-fold site of C is empty, 3.16 Å from the N.", "relaxation_energy_eV": {"HSE06": 0.73, "DD-r²SCAN": 0.77, "HISS": 0.84, "r²SCAN": 0.69}, "phonon_energy_meV": {"HSE06": 30, "DD-r²SCAN": 30, "HISS": 29, "r²SCAN": 31}, "Huang_Rhys_factor": {"HSE06": 22.0, "DD-r²SCAN": 23.0, "HISS": 27.0, "r²SCAN": 20.0}}, {"charge": 1, "net_spin_μB": 0, "structure_in_HSE06": "One N lies on a 4-fold site of C, with 4 Si at 1.88 to 1.90 Å. A 4-fold site of C is empty, 3.17 Å from the N.", "relaxation_energy_eV": {"HSE06": 0.77, "DD-r²SCAN": 0.79, "HISS": 0.95, "r²SCAN": 0.68}, "phonon_energy_meV": {"HSE06": 38, "DD-r²SCAN": 38, "HISS": 39, "r²SCAN": 37}, "Huang_Rhys_factor": {"HSE06": 19.0, "DD-r²SCAN": 19.0, "HISS": 23.0, "r²SCAN": 17.0}}], "electron_capture": {"reaction": "N_C–v_C(+2) + e⁻ → N_C–v_C(+1)", "centre": "attractive", "energy_released_eV": {"HSE06": 1.87, "DD-r²SCAN": 1.99, "HISS": 2.04, "r²SCAN": 1.63}, "barrier_on_the_curves_eV": {"HSE06": "not found, as the level stops moving", "DD-r²SCAN": "not found, as the level stops moving", "HISS": "not found, as the level stops moving", "r²SCAN": "not found, as the level stops moving"}, "Marcus's_barrier_eV": {"HSE06": 0.42, "DD-r²SCAN": 0.47, "HISS": 0.36, "r²SCAN": 0.33}, "emitted_light_eV": {"HSE06": 1.1, "DD-r²SCAN": 1.2, "HISS": 1.09, "r²SCAN": 0.95}, "absorbed_light_that_frees_the_carrier_eV": {"HSE06": 2.6, "DD-r²SCAN": 2.75, "HISS": 2.88, "r²SCAN": 2.32}, "no_cross_section": "The curves give none."}, "hole_capture": {"reaction": "N_C–v_C(+1) + h⁺ → N_C–v_C(+2)", "centre": "repulsive", "energy_released_eV": {"HSE06": 1.27, "DD-r²SCAN": 1.51, "HISS": 1.65, "r²SCAN": 0.98}, "barrier_on_the_curves_eV": {"r²SCAN": 0.04}, "Marcus's_barrier_eV": {"HSE06": 0.09, "DD-r²SCAN": 0.17, "HISS": 0.16, "r²SCAN": 0.03}, "emitted_light_eV": {"HSE06": 0.55, "DD-r²SCAN": 0.75, "HISS": 0.8, "r²SCAN": 0.29}, "its_width_at_0_K_eV": {"HSE06": 0.4, "DD-r²SCAN": 0.41, "HISS": 0.43}, "absorbed_light_that_frees_the_carrier_eV": {"HSE06": 2.04, "DD-r²SCAN": 2.3, "HISS": 2.59, "r²SCAN": 1.66}, "doubts_on_the_cross_section": "In r²SCAN the curves cross close to the minimum at which the coupling was taken, where a coupling that is linear in the move vanishes, so the cross-section may be off tenfold or more, mostly by being too small.", "direct_multiphonon_cross_section_at_300_K_cm²": {"HSE06": 5.5e-19, "DD-r²SCAN": 8.4e-20, "HISS": 7.3e-20, "r²SCAN": 2.4e-18}, "its_range_among_the_hybrids_in_decades": 0.9, "in_HSE06": {"coupling_eV_per_u½Å": 0.069, "coupling_taken_at": "N_C–v_C(+1)", "Sommerfeld_factor_at_300_K": 0.0028, "coefficient_at_300_K_cm³_per_s": 5e-12, "cross_section_cm²": {"150 K": 4.5e-20, "450 K": 2.3e-18}, "its_activation_energy_near_300_K_eV": 0.09}}, "agreement_between_methods": {"the_level_lies": {"in the gap's lower half": "HSE06, DD-r²SCAN, HISS and r²SCAN"}, "the_electron's_capture_is": {"inverted": "HSE06, DD-r²SCAN, HISS and r²SCAN"}, "the_hole's_capture_is": {"inverted": "HSE06, DD-r²SCAN, HISS and r²SCAN"}, "range_of_λ_among_the_hybrids_as_percent_of_its_mean": 18}, "atoms_in_HSE06": {"orbital_that_takes_the_carrier": "By Löwdin's projections at x = 0.5 and one k-point, which can make like atoms differ, it has 26% on Si1 (mostly p), 19% on Si7 (mostly p), 10% on Si5 (mostly p) and 6% on Si6 (mostly p), and 6% on the half of the atoms that is furthest from the defect.", "bonds_and_near_distances_that_change_most_Å_from_+2_to_+1": ["Si1–Si6 3.188 → 2.699", "Si7–Si5 3.165 → 2.822", "Si6–C5 1.858 → 1.999", "Si1–C4 1.860 → 1.971", "Si7–Si1 3.271 → 3.162", "Si5–C2 1.866 → 1.971", "Si7–C3 1.868 → 1.966", "Si9–C1 1.949 → 1.891", "Si8–C4 1.899 → 1.952"], "shortest_distances_between_a_vacancy's_neighbours_Å": ["Si–Si 3.19 → 2.70 (3.08 in the perfect crystal)", "Si–Si 3.16 → 2.82 (3.08 in the perfect crystal)", "Si–Si 3.11 → 3.12 (3.08 in the perfect crystal)", "Si–Si 3.14 → 3.09 (3.08 in the perfect crystal)", "Si–Si 3.09 → 3.14 (3.08 in the perfect crystal)", "Si–Si 3.27 → 3.16 (3.08 in the perfect crystal)"], "columns": "atom | place at x = 0, in Å from the defect's middle | move to x = 1, in Å | moments at x = 0 and 1, in μB | Bader charges likewise", "nearest_atoms": ["N1 | 0.00 -0.91 -1.29 | -0.04 -0.02 0.01 | 0.05 0.00 | -2.39 -2.39", "Si1 | 0.04 0.85 -0.65 | -0.25 -0.05 0.12 | 0.30 0.00 | 2.08 1.94", "Si2 | 0.00 -0.88 -3.18 | -0.01 0.00 0.02 | 0.01 0.00 | 2.90 2.90", "Si3 | 1.55 -1.78 -0.62 | -0.02 0.03 0.02 | 0.01 0.00 | 2.90 2.89", "Si4 | -1.55 -1.76 -0.61 | -0.02 -0.04 -0.01 | 0.01 0.00 | 2.90 2.91", "Si5 | 1.56 0.01 1.91 | -0.01 0.18 0.10 | 0.03 0.00 | 2.35 2.11", "Si6 | -1.58 0.05 1.98 | 0.05 -0.02 -0.28 | 0.07 0.00 | 2.31 2.17", "Si7 | -0.03 2.75 2.01 | 0.17 -0.10 0.01 | 0.16 0.00 | 2.24 2.08", "C1 | -1.50 -1.70 1.27 | -0.04 -0.09 -0.02 | 0.00 0.00 | -2.81 -2.87", "C2 | 1.50 -1.73 1.26 | -0.03 0.10 0.02 | 0.01 0.00 | -2.83 -2.76", "C3 | -1.55 3.57 1.29 | 0.07 -0.07 0.00 | 0.02 0.00 | -2.83 -2.77", "C4 | 1.54 1.78 -1.24 | -0.11 -0.06 0.11 | 0.04 0.00 | -2.83 -2.75", "C5 | -1.54 0.03 3.83 | 0.06 0.02 -0.14 | 0.02 0.00 | -2.83 -2.75", "Si8 | 1.54 1.80 -3.14 | -0.04 -0.02 0.06 | 0.01 0.00 | 2.86 2.82", "Si9 | -3.08 -2.63 1.92 | -0.01 -0.02 -0.01 | 0.00 0.00 | 2.83 2.86"]}, "curves_in_HSE06": {"columns": "x | Q in u½Å | the cell's energy in eV above its own minimum, of N_C–v_C(+2) | of N_C–v_C(+1). Brackets mark a point that the curve leaves out, as one charge's electrons are changing their state there or before it, and a dash one that wasn't obtained.", "points": ["-1.18 | -3.72 | 2.608 | 3.183", "-0.90 | -2.84 | 1.447 | 2.033", "-0.55 | -1.74 | 0.499 | 1.117", "0.00 | 0.00 | 0.000 | 0.682", "0.25 | 0.79 | 0.040 | 0.615", "0.50 | 1.57 | 0.112 | 0.347", "0.75 | 2.36 | 0.289 | 0.097", "1.00 | 3.15 | 0.641 | 0.000", "1.31 | 4.11 | 1.332 | 0.172", "1.56 | 4.92 | (2.136) | 0.623", "1.83 | 5.74 | (3.142) | 1.426", "2.08 | 6.56 | – | 2.634"]}, "host_crystal": {"primitive_cell_Å": ["3.0779 0.0000 0.0000", "-1.5390 2.6655 0.0000", "0.0000 0.0000 10.0772"], "supercell_matrix": [[0, 4, 0], [2, -1, -1], [-5, -2, 0]], "nearest_image_Å": 12.3, "means_over_directions_in_r²SCAN": {"optical_permittivity": 6.64, "static_permittivity": 10.0, "mean_longitudinal_optical_phonon_meV": 121}, "masses_of_one_band_and_valley_in_HSE06": {"electron": {"density_of_states": 0.35, "harmonic_mean": 0.34}, "hole": {"density_of_states": 1.6, "harmonic_mean": 0.68}}}, "notes_on_the_results": {"notes_with_values_in_HSE06_unless_they_name_another_method": ["At the other charge's structure N_C–v_C(+1) has a lower electronic state than the one whose values are given: by 0.11 eV in DD-r²SCAN (net spin 0 μB), 0.06 eV in HISS (net spin 0 μB) and 0.07 eV in r²SCAN (net spin 0 μB).", "In the search for starts this pair at +2 lay above its separated parts at every Fermi level, so there it isn't bound, and would last only while they can't move.", "In HSE06, DD-r²SCAN, HISS and r²SCAN the level stops moving along the line before it reaches the conduction band. An excited state, which an extended curve may follow, or other motions could still take it there, so this doesn't show that electrons are captured slowly.", "In HISS and r²SCAN the carrier changes its orbital on the defect between the minima. The curves keep to one orbital, so barriers beyond that change are less sure."]}, "run_times": ["HSE06 relaxation and search for lower electronic states in our DFT code, 3 runs (159 atoms): 23 to 42 s each on one H100.", "HSE06 in our DFT code: both charges' relaxations, the points of both curves, and the searches for lower electronic states (159 atoms): 217 s on one H100.", "HSE06 relaxation of the perfect supercell, and band edges in the primitive cell, in our DFT code (160 atoms): 14 s on one H200.", "HSE06 electron–phonon couplings with the band edges in our DFT code (159 atoms): 141 s on one H100.", "DD-r²SCAN in our DFT code: both charges' relaxations, the points of both curves, and the searches for lower electronic states (159 atoms): 441 s on one H100.", "DD-r²SCAN relaxation of the perfect supercell, and band edges in the primitive cell, in our DFT code (160 atoms): 15 s on one H200.", "HISS in our DFT code: both charges' relaxations, the points of both curves, and the searches for lower electronic states (159 atoms): 282 s on one H100.", "HISS relaxation of the perfect supercell, and band edges in the primitive cell, in our DFT code (160 atoms): 38 s on one H200.", "r²SCAN in our DFT code: both charges' relaxations, the points of both curves, and the searches for lower electronic states (159 atoms): 1,957 s on 32 vCPUs (AMD EPYC 9755).", "r²SCAN relaxation of the perfect supercell, and band edges in the primitive cell, in our DFT code (160 atoms): 17 s on 32 vCPUs (AMD EPYC)."]}